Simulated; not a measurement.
{"formula": "ZnV2O6", "space_group": "Pbcn", "property": "band gap under pressure", "method": {"name": "r²SCAN, from cells of slightly less and more volume with the shape and atoms relaxed, at 0 K", "program": "dft", "known_error": "In our tests of r²SCAN on nine mostly stiff crystals without moments, the gap's dE/d ln V was on average 1.0 eV from the measured one and its dE/dP 7 meV per GPa, though a soft crystal's error per GPa can be many times that."}, "notes": ["The remaining notes are on the crystal's structure and ground state.", "In our tests on thirteen oxides of pentavalent V, the gap in r²SCAN was from 13% narrower than the measured one to 30% wider, and more often wider."], "caution": "Some of these results are doubtful; see the notes after them.", "structure": {"cell": {"a": 13.515, "b": 5.589, "c": 4.778}, "sites": [["Zn", "4c", 0, 0.188, 0.25], ["V", "8d", 0.1627, 0.3158, 0.7464], ["O", "8d", 0.0837, 0.1247, 0.5988], ["O", "8d", 0.0984, 0.3997, 0.0516], ["O", "8d", 0.2467, 0.3644, 0.4046]], "relaxed_in": "r²SCAN", "starting_structure": "a calculated one from the Materials Cloud three-dimensional crystals database, as copied in the data set Massive Atomic Diversity"}, "values": {"gap_slope_with_pressure_meV_per_GPa": -1.5, "gap_slope_with_log_volume_eV": 0.24, "least_direct_gap_slope_with_log_volume_eV": 0.27, "hydrostatic_bulk_modulus_GPa": 159}, "measured": ["Measured on ZnV2O6 (monoclinic ambient phase, C2/m): bulk modulus 129 GPa (300 K, high-pressure synchrotron powder XRD)."], "ground_state": {"method": "r²SCAN", "program": "dft", "energy_above_hull_meV_per_atom": 10, "band_gap_eV": 2.45, "magnetic_order": "none"}, "notes_on_the_results": {"notes": ["With 2% less and more volume (steps of 0.02 in ln V), and the shape and atoms relaxed, the pressure changes by +3.38 and −2.98 GPa, which is a bulk modulus of 159 GPa. Each 1% of volume changes a by 0.31%, b by 0.48% and c by 0.22%.", "The r²SCAN gap changes by −3 meV when squeezed and by +6 meV when stretched, so dE/d ln V is 0.24 eV and dE/dP is −1.5 meV per GPa. The two sides differ, so that slope is rough.", "The least direct gap changes by −4 meV when squeezed and by +6 meV when stretched, so its dE/d ln V is 0.27 eV and its dE/dP is −1.7 meV per GPa.", "A slope of under 1 eV in the volume is within the method's error, so even its sign is unsure.", "The remaining notes are on the crystal's structure and ground state.", "Another structure of this formula, one from the Materials Project in space group C2/m, lies 6 meV per atom below the crystal."]}, "run_times": {"this_property": ["r²SCAN relaxation in a fixed cell, 8 runs (36 atoms, 100 k-points): from 12 s (1 step) to 49 s (7 steps) on 16 vCPUs (AMD EPYC), summing to 3.9 min.", "r²SCAN single point with band energies, 3 runs (36 atoms, 24 k-points): from 12 s (bands at 39 k-points) to 14 s (bands at 38 k-points) on 16 vCPUs (AMD EPYC), summing to 39 s.", "Together these used 73 vCPU-minutes."]}}